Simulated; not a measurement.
{"formula": "Rb2Tl2HgBr6", "space_group": "C2/m", "property": "refractive index and optical absorption", "method": {"name": "r²SCAN+rVV10 by independent particles, moved to HSE06's gap, without excitons, local fields, phonons or spin–orbit coupling", "program": "dft", "known_error": "In our tests on 54 crystals with direct gaps over 1.2 eV, it missed the refractive index measured below the gap by 3% on average, while Abbe numbers were about a quarter too high, and absorption near the edge was often only half the measured."}, "notes": ["If p, d or f levels of Tl and Hg form a band edge, spin–orbit coupling mixes them, which can brighten a weak or forbidden transition, though not one that parity forbids, and can shrink the spread between polarisations.", "The onsets share the error of HSE06's gap. In our tests on 150 semiconductors to which it gave 1 to 4 eV, HSE06 missed the measured gap by 0.3 eV on average, and was up to about 1 eV too narrow in ionic ones.", "In our tests on five halides of Tl or Pb, HSE06's gap with the coupling was 0.4 to 1.0 eV narrower than the measured one.", "Coordinates of k are in the reciprocal axes of the conventional cell.", "The remaining notes are on the crystal's structure and ground state.", "Without spin–orbit coupling, the gap in r²SCAN+rVV10 of a halide of Tl or Pb is typically about 10% too narrow."], "caution": "Some of these results are doubtful; see the notes after them.", "structure": {"cell": {"a": 8.446, "b": 13.431, "c": 7.627, "beta": 110.3}, "sites": [["Rb", "4g", 0, 0.3426, 0], ["Tl", "4h", 0, 0.1853, 0.5], ["Hg", "2a", 0, 0, 0], ["Br", "4i", 0.1894, 0, 0.7551], ["Br", "8j", 0.221, 0.1458, 0.2308]], "relaxed_in": "r²SCAN+rVV10", "starting_structure": "a calculated one from the Alexandria database"}, "values": {"refractive_index_at_long_wavelengths": 1.97, "electronic_permittivity": 3.88, "refractive_index_at_589_nm": 2.08, "refractive_index_at_589_nm_by_polarisation": {"at 33° from a": 2.01, "along b": 2.1, "at 54° from c": 2.12}, "birefringence_at_long_wavelengths": 0.059, "birefringence_at_589_nm": 0.11, "abbe_number": 10, "onset_of_direct_absorption_at_1_per_μm_eV": 2.97, "onset_above_band_gap_eV": 0.2, "onset_of_direct_absorption_at_10_per_μm_eV": 3.26, "direct_absorption_at_589_nm_per_μm": 0, "efficiency_of_an_ideal_solar_cell_0.5_μm_thick_by_direct_absorption_percent": 5.1}, "ground_state": {"method": "r²SCAN+rVV10", "program": "dft", "energy_above_hull_meV_per_atom": 69, "magnetic_order": "none"}, "notes_on_the_results": {"notes": ["Every transition is moved up by 0.57 eV, which makes the least direct gap 2.76 eV, as in HSE06. That is also its band gap.", "The transition across r²SCAN+rVV10's least direct gap, at a point near k = (0.59, 0, −0.06), is weak: its Kane energy 2|p|²/m is 0.02 eV, as a mean over polarisations. The first transition at that point whose mean Kane energy is 1 eV or more lies 2.36 eV higher.", "Some polarisation reaches 1 per μm at 2.89 eV, and at 3.32 eV all of them do, a spread of 0.43 eV. The first polarisation lies along b and the last at 34° from c, 90° apart.", "Up to 10 eV, the mean ε₂, smoothed by 0.1 eV, has 5 peaks, of which the lowest in energy and the most prominent are 2.6 at 3.4 eV, 2.2 at 4.3 eV, 5.4 at 5.4 eV and 5.0 at 6.2 eV.", "Sunlight (AM1.5G) offers 3.4 mA/cm² above the band gap of 2.76 eV, of which a film 500 nm thick on a mirror, with no reflection at its front, absorbs 2.3. With only the radiative loss of a perfect absorber with that gap, a film's efficiency would be 5.1%.", "Spin–orbit coupling, which is left out, narrows the least direct gap by 0.06 eV, and may move the onsets by as much. The Abbe number would be lower, with the edge so near to blue light."]}, "run_times": {"this_property": ["HSE06 single point with band energies (11 atoms, 3×3×3 k-mesh, bands at 8 k-points): 35 s on 16 vCPUs (Intel Xeon).", "r²SCAN+rVV10 single point with independent-particle optics (11 atoms, 48 k-points, 122 bands, k·p interpolation between the k-points): 82 s on 4 vCPUs (Intel Xeon).", "r²SCAN+rVV10 single point with independent-particle optics (11 atoms, 48 k-points, 1 k-point for the optics, 24 empty bands): 44 s on 4 vCPUs (Intel Xeon).", "Together these used 18 vCPU-minutes."]}}